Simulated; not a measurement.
{"formula": "ZnO", "space_group": "P6_3mc", "property": "an insulator's gap by GW with its levels iterated, and r²SCAN's screening held", "method": {"name": "evGW₀, starting from the crystal as relaxed in r²SCAN", "program": "VASP 6.6.1; our DFT code", "as_run": ["evGW₀, by VASP on top of our DFT code's G₀W₀, on the structure that r²SCAN relaxed in our DFT code, without spin–orbit coupling or phonons. The levels in G are iterated, while the orbitals and the screening stay r²SCAN's. G₀W₀'s gap includes the effect of the self-energy's off-diagonal terms."], "by_quantity": ["band gap, least direct gap: evGW₀"], "in_general": "The quasiparticle levels are put back into the Green's function until they reproduce themselves, while the orbitals and the screening stay r²SCAN's. That suits s and p semiconductors, and fails where r²SCAN's bands are poor. Spin–orbit coupling and phonons are left out. On nine simple solids it missed measured gaps, with phonons' effect removed, by 0.1 eV on average and 0.4 at worst. Those tests extrapolated the basis, where this calculation takes our DFT code's correction for it, and their errors needn't hold where compact d or f levels form a band edge. None of these tests had the self-energy's off-diagonal terms. Our DFT code calculates the first step and VASP the further cycles. Our own scripts extrapolate the first step in k-points, apply our DFT code's correction for the incomplete basis and the effect of its off-diagonal terms, add the cycles' change, and interpolate onto denser bands."}, "caution": "Some of these results are doubtful; see the notes after them.", "values": {"band_gap_by_evGW₀_in_eV": 3.51, "least_direct_gap_by_evGW₀_in_eV": 3.51}, "structure": {"cell": {"a": 3.236, "c": 5.21}, "sites": [["Zn", "2b", "1/3", "2/3", 0], ["O", "2b", "1/3", "2/3", 0.3798]], "relaxed_in": "r²SCAN", "starting_structure": "a measured one from the Crystallography Open Database"}, "notes_on_the_results": {"notes": ["evGW₀, by VASP on top of our DFT code's G₀W₀, on the structure that r²SCAN relaxed in our DFT code, without spin–orbit coupling or phonons. The levels in G are iterated, while the orbitals and the screening stay r²SCAN's. G₀W₀'s gap includes the effect of the self-energy's off-diagonal terms.", "Band gap by evGW₀: 3.51 eV, direct, at Γ.", "Between the two edge states r²SCAN gives a gap of 1.24 eV, one step of GW from it gives 3.14 and evGW₀ gives 3.51.", "One step keeps only the share Z of the correction, 0.75 at the top and 0.82 at the bottom.", "Convergence: the first step is our DFT code's, extrapolated in its k-mesh, and with that program's own correction for its incomplete basis, which VASP's cycles lack. The first step also has the self-energy's off-diagonal terms, which let the bands mix and change its gap by −0.12 eV. The cycles lack those too. What the cycles add to it is VASP's, on 100 k-points with the screening cut off at 100 eV. The numerical error is about ±0.32 eV, its largest part from the first step. That error's share from the basis isn't measured for this crystal, but is taken as 40% of G₀W₀'s correction for it, and at least 0.25 eV, with more for the cycles.", "The compact d levels of Zn converge very slowly with the basis in GW, so where they form a band edge, the gap rests on our DFT code's correction for that basis, and may be off by a few tenths of an eV. But its accuracy isn't established for Zn, where the error may be larger. Where r²SCAN mixes Zn's filled 3d levels into the valence top, the off-diagonal terms can undo part of that and raise the top, though no second code has checked by how much. The weights Z, the gaps between the same states and any remark on the bands' order are for the states before they mix.", "The self-energy's off-diagonal terms, which G₀W₀ usually leaves out, are included here. They change its band gap by −0.12 eV, and that figure may be off by an amount that isn't measured for this crystal."], "on_the_method": {"caveats": ["The compact d levels of Zn converge very slowly with the basis in GW, so where they form a band edge, the gap rests on our DFT code's correction for that basis, and may be off by a few tenths of an eV. But its accuracy isn't established for Zn, where the error may be larger.", "The self-energy's off-diagonal terms, which G₀W₀ usually leaves out, are included here. They change its band gap by −0.12 eV, and that figure may be off by an amount that isn't measured for this crystal.", "The numerical error is about ±0.32 eV, its largest part from the first step. That error's share from the basis isn't measured for this crystal, but is taken as 40% of G₀W₀'s correction for it, and at least 0.25 eV, with more for the cycles."], "uncertainty_of_the_calculation": {"band gap": "0.32 eV"}}}, "run_times": {"this_calculation": ["Our DFT code, G₀W₀@r²SCAN quasiparticle energies with their ground state, 2 runs (4 atoms, 125 bands, 100 eV screening cutoff): 2.9 min (196 k-points) and 10 min (384 k-points) on 4 vCPUs (Intel Xeon).", "Our DFT code, G₀W₀@r²SCAN quasiparticle energies without the basis correction, with their ground state (4 atoms, 384 k-points, 125 bands, 100 eV screening cutoff): 57 s on 4 vCPUs (Intel Xeon).", "Our DFT code, G₀W₀@r²SCAN quasiparticle energies with the basis correction, with their ground state (4 atoms, 384 k-points, 93 bands, 100 eV screening cutoff): 62 s on 4 vCPUs (Intel Xeon).", "Our DFT code, G₀W₀@r²SCAN quasiparticle energies with the basis correction and off-diagonal terms, with their ground state (4 atoms, 384 k-points, 93 bands, 100 eV screening cutoff): 2.1 min on 4 vCPUs (Intel Xeon).", "Our DFT code, r²SCAN single point with band energies, 2 runs (4 atoms, 245 k-points): 3 s (bands at 12 k-points) and 5 s (bands at 61 k-points) on 4 vCPUs (Intel Xeon)."]}}